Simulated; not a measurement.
{"formula": "Y2Au4InAl3", "space_group": "P-4m2", "property": "orbital make-up of the electronic states", "method": {"name": "r²SCAN, with Löwdin's projections of the states", "program": "our DFT code", "known_error": "In our tests on 61 crystals, our DFT code and VASP agreed within 0.05 eV on a centre and 1 point on a share nine times in ten, but another choice of orbitals often changes a share by 10 to 60% of itself, and typically moves a centre by 0.1 eV, or by 0.3 for an early metal's d and 0.7 for a metal's p."}, "notes": ["Our DFT code projects the states on free atoms' orbitals, made orthogonal by Löwdin's method, and our own script averages over energy, so counts and shares are approximate.", "A shell's centre is the mean energy of the middle 80% of its filled states, over all its element's atoms, and its marks are the means around their 10% and 90% points. Its count includes its share of the bonds, so a formally empty shell has one too.", "Energies are from the Fermi level, and states are counted down to −12 eV, or −17 for Y 4d, In 5s, In 5p and Al 3p. A shell may have gaps between its marks, so its centre is a mean and needn't be a level. Weight in a distant band can pull a mark far out, and the centre too.", "Densities of states are of both spins, and are converged to about 5%, except beside narrow peaks and in dips. Those at the Fermi level are averaged over about 0.1 eV, so beside a steep edge they take in its tail.", "The rest of the states lies in shells that aren't named, such as most elements' outer s, or in no orbital, as between the atoms. Most metals' empty p shells aren't projected on, so their neighbours' counts and shares take in part of that weight.", "The d shell of Y is wide enough to take in part of the neighbours' states, so its weight in the filled states and at the Fermi level can be too high.", "These states are calculated without spin–orbit coupling, which would split Au 5d and In 5p."], "values": {"filled_shells": {"Y 4d": {"electrons_per_atom": 2.0, "centre_eV": -2.26, "lower_mark_eV": -6.6, "upper_mark_eV": -0.2}, "Au 5d": {"electrons_per_atom": 9.6, "centre_eV": -5.47, "lower_mark_eV": -6.6, "upper_mark_eV": -4.2}, "In 5s": {"electrons_per_atom": 1.1, "centre_eV": -6.33, "lower_mark_eV": -9.3, "upper_mark_eV": -2.0}, "In 5p": {"electrons_per_atom": 2.4, "centre_eV": -3.44, "lower_mark_eV": -7.5, "upper_mark_eV": -0.6}, "Al 3p": {"electrons_per_atom": 2.5, "centre_eV": -3.32, "lower_mark_eV": -7.2, "upper_mark_eV": -0.5}}, "states_at_the_fermi_level_per_eV_per_atom": 0.45, "mean_states_per_eV_per_atom_in_ranges_from_the_fermi_level": {"−1.5 to 0 eV": 0.47, "−0.3 to 0 eV": 0.44, "0 to 0.3 eV": 0.43, "0 to 1.5 eV": 0.33}, "shares_at_the_fermi_level_percent": {"Y 4d": 41, "Al 3p": 29, "Au 5d": 9, "In 5p": 7, "In 5s": 1, "the rest": 14}, "states_at_the_fermi_level_per_eV_per_atom_of_its_element": {"Y 4d": 0.92, "Au 5d": 0.1, "In 5s": 0.03, "In 5p": 0.32, "Al 3p": 0.43}}, "structure": {"cell": {"a": 4.333, "c": 10.812}, "sites": [["Y", "2g", 0, 0.5, 0.2411], ["Au", "1a", 0, 0, 0], ["Au", "1b", 0.5, 0.5, 0], ["Au", "2g", 0, 0.5, 0.6491], ["In", "1c", 0.5, 0.5, 0.5], ["Al", "1d", 0, 0, 0.5], ["Al", "2g", 0, 0.5, 0.8745]], "relaxed_in": "r²SCAN", "starting_structure": "a calculated one from the Alexandria database"}, "ground_state": {"method": "r²SCAN", "program": "our DFT code", "energy_above_hull_meV_per_atom": 34, "magnetic_order": "none"}, "notes_on_the_results": {"notes": ["Within 1.5 eV of the Fermi level the density of states, per eV and atom and averaged over about 0.1 eV, is highest (0.56) at −0.80 eV. It stays above half of that from −2.33 to +1.23 eV, which reaches beyond those 1.5 eV. Within 1.5 eV of the Fermi level it is lowest (0.25) at +1.35 eV."]}, "run_times": {"this_property": ["Our DFT code, r²SCAN single point with density of states (10 atoms, 256 k-points, 1,350-point k-mesh for the density of states): 24 s on 16 vCPUs (AMD EPYC)."]}}